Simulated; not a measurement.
{"formula": "Ni12Sn3Bi", "space_group": "P4/mmm", "property": "electric field gradients and quadrupole couplings", "method": {"name": "r²SCAN", "program": "our DFT code", "known_error": "In our tests on 74 crystals, 83 quadrupole couplings of various elements lay typically 10% from the measured ones, and within 25% four times in five, though small ones can be far off."}, "notes": ["The gradients are for atoms at rest. Vzz is the tensor's principal value of largest size. A coupling is the size of eQVzz/h, for the isotope's tabulated quadrupole moment Q (Stone, IAEA, INDC(NDS)-0833, 2021, and for Bi arXiv:2503.19488). A site's number counts its element's sites in the structure's order. The gradients are calculated with harder PAW data than usual, which can change the gradients at elements other than Bi by about a tenth.", "Spin–orbit coupling is left out, which can move the gradients at and beside Sn and Bi. In our tests it moved some heavy elements' by next to nothing, and Bi's in Bi₂Se₃ by over half."], "caution": "Some of these results are doubtful; see the notes after them.", "values": {"sites": {"Ni1": {"Vzz_1e21_V_per_m2": -4.32, "asymmetry": 0.0, "isotope": "61Ni", "quadrupole_coupling_size_MHz": 16.9, "highest_NQR_line_MHz": 8.45}, "Ni2": {"Vzz_1e21_V_per_m2": -5.36, "asymmetry": 0.0, "isotope": "61Ni", "quadrupole_coupling_size_MHz": 21.0, "highest_NQR_line_MHz": 10.5}, "Ni3": {"Vzz_1e21_V_per_m2": -4.31, "asymmetry": 0.0, "isotope": "61Ni", "quadrupole_coupling_size_MHz": 16.9, "highest_NQR_line_MHz": 8.44}, "Ni4": {"Vzz_1e21_V_per_m2": -4.34, "asymmetry": 0.05, "isotope": "61Ni", "quadrupole_coupling_size_MHz": 17.0, "highest_NQR_line_MHz": 8.51}, "Ni5": {"Vzz_1e21_V_per_m2": -4.67, "asymmetry": 0.05, "isotope": "61Ni", "quadrupole_coupling_size_MHz": 18.3, "highest_NQR_line_MHz": 9.16}, "Sn1": {"Vzz_1e21_V_per_m2": 0.02}, "Sn2": {"Vzz_1e21_V_per_m2": -0.7, "asymmetry": 0.0}, "Bi": {"Vzz_1e21_V_per_m2": 6.85, "asymmetry": 0.0, "Vzz_axis": "along c", "isotope": "209Bi", "quadrupole_coupling_size_MHz": 69.9, "highest_NQR_line_MHz": 11.6}}}, "structure": {"cell": {"a": 3.713, "c": 14.838}, "sites": [["Ni", "1a", 0, 0, 0], ["Ni", "1b", 0, 0, 0.5], ["Ni", "2g", 0, 0, 0.2482], ["Ni", "4i", 0, 0.5, 0.1235], ["Ni", "4i", 0, 0.5, 0.3699], ["Sn", "1c", 0.5, 0.5, 0], ["Sn", "2h", 0.5, 0.5, 0.2457], ["Bi", "1d", 0.5, 0.5, 0.5]], "relaxed_in": "r²SCAN", "starting_structure": "a guess, made by putting other elements into a known structure and scaling its cell"}, "ground_state": {"method": "r²SCAN", "program": "our DFT code", "energy_above_hull_meV_per_atom": 57, "magnetic_order": "none"}, "notes_on_the_results": {"notes": ["By Löwdin's projections, Bi's p orbital along the axis of Vzz holds 1.16 electrons, and the two across it 1.18 each on average. These counts move charge from anions to cations, so they compare only between sites with like neighbours, and to about 0.03 electron. In our tests an imbalance of under 0.2 electron followed the gradient poorly.", "The gradient at Ni1, Ni2, Ni3, Ni4 and Ni5 is less sure than the known error says. In our repeats of gradients over 0.3 × 10²¹ V/m² that passed our other checks, our DFT code's and VASP's sizes differed by over a quarter at 17 of 48 sites of Ni and 12 of 44 of Ir, against 4% of all others.", "At Ni1, Ni2, Ni3, Ni4, Ni5, Sn1 and Sn2, a coarser mesh of k-points may change the gradient by up to a quarter, or by 0.04 × 10²¹ V/m² where it is small.", "At Sn1 the asymmetry comes out as 0.00. Only Vzz is given as a value, and it shows only that the gradient is near zero, since in a metal so small a one may be mostly the k-mesh's noise."]}, "run_times": {"this_property": ["Our DFT code, r²SCAN single point with electric field gradients (16 atoms, 864 k-points, 800 eV cutoff): 83 s on 16 vCPUs (Intel Xeon).", "Our DFT code, r²SCAN single point with electric field gradients (16 atoms, 484 k-points, 800 eV cutoff): 3.8 min on 4 vCPUs (Intel Xeon).", "Our DFT code, r²SCAN single point (16 atoms, 972 k-points): 92 s on 16 vCPUs (Intel Xeon).", "Together these used 62 vCPU-minutes."]}}